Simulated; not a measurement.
{"formula": "SrLaMnTiO6", "space_group": "P1", "property": "band gap and magnetic moments under pressure", "method": {"name": "r²SCAN+U (U = 1.7 eV on Mn and 1.4 eV on Ti), from cells of slightly less and more volume with the shape and atoms relaxed, at 0 K", "program": "dft", "known_error": "In our tests of r²SCAN on nine mostly stiff crystals without moments, the gap's dE/d ln V was on average 1.0 eV from the measured one and its dE/dP 7 meV per GPa, though a soft crystal's error per GPa can be many times that, and those tests say nothing of a magnet's slopes."}, "notes": ["The remaining notes are on the crystal's structure and ground state.", "In our tests on oxides, the gap in r²SCAN with a U missed measured ones by 0.5 eV on average, and was about as often too wide as too narrow.", "r²SCAN+U can choose the wrong magnetic order, or give one to a crystal that really has none."], "caution": "The crystal's structure or ground state is in some doubt; see the notes after the results.", "values": {"gap_slope_with_pressure_meV_per_GPa": -23.3, "gap_slope_with_log_volume_eV": 3.78, "least_direct_gap_slope_with_log_volume_eV": 3.65, "log_moment_slope_with_log_volume": 0.27, "hydrostatic_bulk_modulus_GPa": 162}, "structure": {"cell": {"a": 5.51, "b": 5.565, "c": 9.524, "alpha": 74.13, "beta": 74.12, "gamma": 60.84}, "sites": [["Sr", "1a", 0, 0, 0], ["Sr", "1a", 0.48, 0.5223, 0.5074], ["La", "1a", 0.2245, 0.2864, 0.2574], ["La", "1a", 0.7437, 0.7652, 0.7489], ["Mn", "1a", 0.1121, 0.1421, 0.6286], ["Mn", "1a", 0.6139, 0.6399, 0.1277], ["Ti", "1a", 0.3683, 0.3757, 0.8817], ["Ti", "1a", 0.8541, 0.9074, 0.3762], ["O", "1a", 0.0079, 0.5422, 0.4854], ["O", "1a", 0.0327, 0.4214, 0.0088], ["O", "1a", 0.2063, 0.7344, 0.7673], ["O", "1a", 0.1993, 0.8706, 0.2539], ["O", "1a", 0.3062, 0.2161, 0.7406], ["O", "1a", 0.4576, 0.5111, 0.0215], ["O", "1a", 0.4634, 0.987, 0.4959], ["O", "1a", 0.5641, 0.9666, 0.9779], ["O", "1a", 0.6622, 0.3074, 0.2726], ["O", "1a", 0.7587, 0.3141, 0.7579], ["O", "1a", 0.7765, 0.7592, 0.2369], ["O", "1a", 0.923, 0.0478, 0.5225]], "relaxed_in": "r²SCAN+U (U = 1.7 eV on Mn and 1.4 eV on Ti)", "starting_structure": "a calculated one from the Alexandria database"}, "ground_state": {"method": "r²SCAN+U", "program": "dft", "energy_above_hull_meV_per_atom": 22, "band_gap_eV": 1.3, "magnetic_order": "antiferromagnetic"}, "notes_on_the_results": {"notes": ["With 2% less and more volume (steps of 0.02 in ln V), and the shape and atoms relaxed, in the same magnetic order, the pressure changes by +3.43 and −3.07 GPa, which is a bulk modulus of 162 GPa. Each 1% of volume changes a by 0.34%, b by 0.28% and c by 0.31%, and the angles too.", "The r²SCAN+U gap changes by −74 meV when squeezed and by +77 meV when stretched, so dE/d ln V is 3.78 eV and dE/dP is −23.3 meV per GPa.", "The least direct gap changes by −71 meV when squeezed and by +74 meV when stretched, so its dE/d ln V is 3.65 eV and its dE/dP is −22.5 meV per GPa.", "The integral of the spin density's size, which is 0.42 μB per atom, changes by −0.52% when squeezed and by +0.54% when stretched, so d ln m/d ln V is 0.27.", "The remaining notes are on the crystal's structure and ground state.", "Another structure of this formula, one from the Materials Project in space group P2/c, lies 12 meV per atom below the crystal."]}, "run_times": {"this_property": ["r²SCAN+U relaxation in a fixed cell, 11 runs (40 atoms, 84 k-points, spin-polarised): from 5.9 min (5 steps) to 10 min (7 steps) on 16 vCPUs (AMD EPYC), summing to 86 min.", "r²SCAN+U single point with band energies, 3 runs (40 atoms, 84 k-points, bands at 53 k-points, spin-polarised): 2.0 to 2.7 min each on 16 vCPUs (AMD EPYC), summing to 6.7 min.", "Together these used 25 vCPU-hours."]}}